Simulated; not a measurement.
{"series": "on α-cristobalite SiO₂(101) with 4.9 single silanols per nm²: first AlMe₃ monomer binds at O–H and loses Me as CH₄; then H₂O replaces the grafted group's Me with OH, releasing CH₄ (twice); and in this step MMe₃ binds at the grafted group's O–H and loses Me as CH₄", "what_changes": "the central atom M", "about": "These values are gathered from the members' own records, and the series may have further members that aren't given here. A pair of members is compared in the methods that have both. The methods disagree on it if two put it in opposite orders, each by more than any stated margin, and it's otherwise too close to tell if one is within that margin. Signs are counted likewise. A percentage is null where the mean size is within the margin. Agreement between methods doesn't show that they're right.", "quantities": [{"quantity": "the barrier from the lowest earlier minimum on the surface to the saddle, in eV", "methods_and_checks": ["Plane-wave PAW DFT on slabs in VASP 6.6.1, with no zero-point terms. A learned potential proposed the structures, r²SCAN+rVV10 converged them, and any other method is a single point on those. This sort of step missed our check against measurements. Against 4 measured apparent activation energies, of silanes with silica's OH and of water with Al–CH₃, with zero-point terms added, r²SCAN+rVV10 was off by 0.27 eV on average (31% of their mean size), and too low in 2. On the same structures the error was 0.26 eV (30%) in HSE06-D3(BJ), 0.28 eV (33%) in rev-vdW-DF2, 0.48 eV (56%) in RPBE. Of 5 differences over 0.3 eV between those cases, r²SCAN+rVV10 had the right sign in 3, and was off by 0.45 eV (55%) on average. One reference was measured in supercritical CO₂, and one is our slope through two measured rates. No barrier of a metal precursor, or on a nitride, was checked. As a rough test of energies, one molecule's ligand exchanges in r²SCAN+rVV10 released this share of a whole cycle's measured heat, which includes the film's condensation: 72% for Al₂O₃. These checks, and any counts of repeated searches, are from calculations in our DFT code, another code. On our DFT code's structures for 81 cases, VASP's barriers and energies differed from that code's by a mean 0.016 eV in r²SCAN+rVV10 (1.4% of their mean size), by 0.009 eV or less in HSE06-D3(BJ) and RPBE (under 1%), and by 0.031 eV in rev-vdW-DF2 (3%). In the 38 quickest of 64 cases that were repeated whole, r²SCAN+rVV10's values differed by a median 0.013 eV (1%). But three of those searches ended with another path or site, and had values up to fourfold, or 1.5 eV, apart. RPBE has no dispersion term, so can put a state that dispersion binds, as it does a large adsorbed molecule, far too high. The methods' agreement is therefore also counted without it."], "agreement": {"margin": 0.03, "all methods but RPBE": {"on_each_pair's_order": {"agree": 2, "disagree": 0, "too_close_to_tell": 1}}, "all methods": {"on_each_pair's_order": {"agree": 1, "disagree": 1, "too_close_to_tell": 1}}, "HSE06-D3(BJ) against r²SCAN+rVV10": {"on_each_pair's_order": {"agree": 2, "disagree": 0, "too_close_to_tell": 1}, "mean_difference": 0.0833, "mean_absolute_difference_as_percent_of_the_mean_size": 19.7}, "rev-vdW-DF2 against r²SCAN+rVV10": {"on_each_pair's_order": {"agree": 2, "disagree": 0, "too_close_to_tell": 1}, "mean_difference": -0.05, "mean_absolute_difference_as_percent_of_the_mean_size": 11.8}, "RPBE against r²SCAN+rVV10": {"on_each_pair's_order": {"agree": 1, "disagree": 1, "too_close_to_tell": 1}, "mean_difference": -0.1, "mean_absolute_difference_as_percent_of_the_mean_size": 34.6}}}, {"quantity": "the largest rise on the whole way from the reactants to the products, any desorption included, in eV", "methods_and_checks": ["Plane-wave PAW DFT on slabs in VASP 6.6.1, with no zero-point terms. A learned potential proposed the structures, r²SCAN+rVV10 converged them, and any other method is a single point on those. This sort of step missed our check against measurements. Against 4 measured apparent activation energies, of silanes with silica's OH and of water with Al–CH₃, with zero-point terms added, r²SCAN+rVV10 was off by 0.27 eV on average (31% of their mean size), and too low in 2. On the same structures the error was 0.26 eV (30%) in HSE06-D3(BJ), 0.28 eV (33%) in rev-vdW-DF2, 0.48 eV (56%) in RPBE. Of 5 differences over 0.3 eV between those cases, r²SCAN+rVV10 had the right sign in 3, and was off by 0.45 eV (55%) on average. One reference was measured in supercritical CO₂, and one is our slope through two measured rates. No barrier of a metal precursor, or on a nitride, was checked. As a rough test of energies, one molecule's ligand exchanges in r²SCAN+rVV10 released this share of a whole cycle's measured heat, which includes the film's condensation: 72% for Al₂O₃. These checks, and any counts of repeated searches, are from calculations in our DFT code, another code. On our DFT code's structures for 81 cases, VASP's barriers and energies differed from that code's by a mean 0.016 eV in r²SCAN+rVV10 (1.4% of their mean size), by 0.009 eV or less in HSE06-D3(BJ) and RPBE (under 1%), and by 0.031 eV in rev-vdW-DF2 (3%). In the 38 quickest of 64 cases that were repeated whole, r²SCAN+rVV10's values differed by a median 0.013 eV (1%). But three of those searches ended with another path or site, and had values up to fourfold, or 1.5 eV, apart. RPBE has no dispersion term, so can put a state that dispersion binds, as it does a large adsorbed molecule, far too high. The methods' agreement is therefore also counted without it."], "agreement": {"margin": 0.03, "all methods but RPBE": {"on_each_pair's_order": {"agree": 2, "disagree": 0, "too_close_to_tell": 1}}, "all methods": {"on_each_pair's_order": {"agree": 1, "disagree": 1, "too_close_to_tell": 1}}, "HSE06-D3(BJ) against r²SCAN+rVV10": {"on_each_pair's_order": {"agree": 2, "disagree": 0, "too_close_to_tell": 1}, "mean_difference": 0.0833, "mean_absolute_difference_as_percent_of_the_mean_size": 19.7}, "rev-vdW-DF2 against r²SCAN+rVV10": {"on_each_pair's_order": {"agree": 2, "disagree": 0, "too_close_to_tell": 1}, "mean_difference": -0.05, "mean_absolute_difference_as_percent_of_the_mean_size": 11.8}, "RPBE against r²SCAN+rVV10": {"on_each_pair's_order": {"agree": 1, "disagree": 1, "too_close_to_tell": 1}, "mean_difference": -0.1, "mean_absolute_difference_as_percent_of_the_mean_size": 34.6}}}, {"quantity": "the saddle's energy from the gas, in eV"}, {"quantity": "the adsorption energy, in eV"}, {"quantity": "the reaction energy, in eV"}]}